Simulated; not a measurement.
{"formula": "YbS", "space_group": "Fm-3m", "property": "the optical frequencies, with the atoms that move in each", "method": {"name": "lattice dynamics at Γ, starting from the crystal as relaxed in revPBE+D3", "program": "our DFT code", "run_in": "revPBE+D3", "as_run": ["Our DFT code calculated the vibrations at Γ by perturbation theory in revPBE+D3, for the relaxed crystal."], "in_general": "The harmonic frequencies at the zone centre of the primitive cell are calculated in the ground state's own method and magnetic order, for a metal or an insulator. They leave out the longitudinal shift, anharmonicity and the rest of the zone, so they can't show that a crystal is stable. Against 15 or more crystals' measurements, r²SCAN's and HSE06's highest frequency was typically 2 or 3% off, more if soft. Our DFT code gives the force constants, or VASP the forces on displaced atoms, from which our own scripts take them. The scripts impose the crystal's symmetry and the acoustic sum rule, and find the modes."}, "notes": ["Our DFT code calculated the vibrations at Γ by perturbation theory in revPBE+D3, for the relaxed crystal."], "structure": {"cell": {"a": 5.466}, "sites": [["Yb", "4a", 0, 0, 0], ["S", "4b", 0.5, 0.5, 0.5]], "relaxed_in": "revPBE+D3", "starting_structure": "a measured one from the Crystallography Open Database"}, "values": {"lowest_optical_vibration_at_Γ_in_cm⁻¹": 247, "highest_vibration_at_Γ_without_the_longitudinal_shift_in_cm⁻¹": 247}, "notes_on_the_results": {"notes": ["Optical vibrations at Γ in cm⁻¹: 247 (×3). Its kinetic energy is 84% S and 16% Yb.", "Each element's frequency in cm⁻¹, if one of its atoms moved in every primitive cell, all in step, with the other atoms held, as a root mean square over sites and directions: Yb 98 and S 227. That leaves out the forces between an atom and its own copies, the nearest 3.9 Å away, so an atom that moved alone could be far faster. The root mean square of all the frequencies at Γ, with the three acoustic ones as zero, is 174 cm⁻¹."]}, "run_times": {"this_calculation": ["Our DFT code, revPBE+D3 DFPT Γ-point phonons with their ground state (2 atoms, 17×17×17 k-mesh): 22 s on 4 vCPUs (Intel Xeon)."]}}